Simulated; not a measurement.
{"series": "Core levels of the products of the adsorption of CF3COOH on H-ended (100) faces", "what_changes": "the semiconductor", "about": "These values are gathered from the members' own records, and the series may have further members that aren't given here. A pair of members is compared in the methods that have both. The methods disagree on it if two put it in opposite orders, each by more than any stated margin, and it's otherwise too close to tell if one is within that margin. Signs are counted likewise. A percentage is null where the mean size is within the margin. Agreement between methods doesn't show that they're right.", "quantities": [{"quantity": "O 1s binding energy from the clean face's vacuum level, in eV", "methods_and_checks": ["Plane-wave PAW DFT in VASP 6.6.1, as the difference of total energies with and without a core hole, corrected on a surface for the hole's periodic images. Each functional takes the same structure, which r²SCAN+rVV10 in our DFT code relaxed, mostly from a learned potential's proposal. Each element's binding energies are tied to one measured line, so the functionals' agreement on their size shows little, and it's their changes between members that test them. The runs have a frozen core, and on our test molecules r²SCAN's 2p shifts of Al, Si, P and S were on average 6 to 7% larger than all-electron PySCF's, by up to 0.6 eV, and some metals' were off by as large a share or more. A small shift whose initial- and final-state parts nearly cancel can be off by a larger one. A member with unlike atoms of an element gives the sort that its note names. Unless the quantity names an element, that atom can be of another element from one member to the next, as the one that binds comes first. Outside metals each face has its own zero, its vacuum level, so a change of binding energy between faces includes that of their potentials, and spectra wouldn't show it as it stands. Members can differ in their site and coverage, and their own records have the known errors."], "members": [{"member": "Si(100)-(2×1), with one H on each dimer atom", "note": "1s of O in C2HF3O2, bonded to C, and to Si of the surface", "r²SCAN": 536.78, "HSE06": 536.72, "PBEsol": 536.8}, {"member": "Si₀.₅Ge₀.₅(100)-(2×1), with one H on each dimer atom", "note": "1s of O in C2H2F3O2, bonded to C, and to Si of the surface", "r²SCAN": 536.87, "HSE06": 536.82, "PBEsol": 536.87}], "agreement": {"margin": 0.1, "all methods": {"on_each_member's_sign": {"agree": 2, "disagree": 0}, "on_each_pair's_order": {"agree": 0, "disagree": 0, "too_close_to_tell": 1}}, "HSE06 against r²SCAN": {"on_each_member's_sign": {"agree": 2, "disagree": 0}, "on_each_pair's_order": {"agree": 0, "disagree": 0, "too_close_to_tell": 1}, "mean_difference": -0.055, "mean_absolute_difference_as_percent_of_the_mean_size": 0.0, "mean_absolute_difference_in_changes_between_members_as_percent_of_their_mean_size": null}, "PBEsol against r²SCAN": {"on_each_member's_sign": {"agree": 2, "disagree": 0}, "on_each_pair's_order": {"agree": 0, "disagree": 0, "too_close_to_tell": 1}, "mean_difference": 0.01, "mean_absolute_difference_as_percent_of_the_mean_size": 0.0, "mean_absolute_difference_in_changes_between_members_as_percent_of_their_mean_size": null}}}, {"quantity": "shift from free CF3COOH's O bonded to C, in eV", "methods_and_checks": ["Plane-wave PAW DFT in VASP 6.6.1, as the difference of total energies with and without a core hole, corrected on a surface for the hole's periodic images. Each functional takes the same structure, which r²SCAN+rVV10 in our DFT code relaxed, mostly from a learned potential's proposal. Each element's binding energies are tied to one measured line, so the functionals' agreement on their size shows little, and it's their changes between members that test them. The runs have a frozen core, and on our test molecules r²SCAN's 2p shifts of Al, Si, P and S were on average 6 to 7% larger than all-electron PySCF's, by up to 0.6 eV, and some metals' were off by as large a share or more. A small shift whose initial- and final-state parts nearly cancel can be off by a larger one. A member with unlike atoms of an element gives the sort that its note names. Unless the quantity names an element, that atom can be of another element from one member to the next, as the one that binds comes first. Outside metals each face has its own zero, its vacuum level, so a change of binding energy between faces includes that of their potentials, and spectra wouldn't show it as it stands. Members can differ in their site and coverage, and their own records have the known errors."], "members": [{"member": "Si(100)-(2×1), with one H on each dimer atom", "note": "1s of O in C2HF3O2, bonded to C, and to Si of the surface; counted from free CF3COOH's O bonded to C", "HSE06": -2.77, "PBEsol": -2.68}, {"member": "Si₀.₅Ge₀.₅(100)-(2×1), with one H on each dimer atom", "note": "1s of O in C2H2F3O2, bonded to C, and to Si of the surface; counted from free CF3COOH's O bonded to C", "HSE06": -2.67, "PBEsol": -2.61}]}, {"quantity": "C 1s binding energy from the clean face's vacuum level, in eV", "methods_and_checks": ["Plane-wave PAW DFT in VASP 6.6.1, as the difference of total energies with and without a core hole, corrected on a surface for the hole's periodic images. Each functional takes the same structure, which r²SCAN+rVV10 in our DFT code relaxed, mostly from a learned potential's proposal. Each element's binding energies are tied to one measured line, so the functionals' agreement on their size shows little, and it's their changes between members that test them. The runs have a frozen core, and on our test molecules r²SCAN's 2p shifts of Al, Si, P and S were on average 6 to 7% larger than all-electron PySCF's, by up to 0.6 eV, and some metals' were off by as large a share or more. A small shift whose initial- and final-state parts nearly cancel can be off by a larger one. A member with unlike atoms of an element gives the sort that its note names. Unless the quantity names an element, that atom can be of another element from one member to the next, as the one that binds comes first. Outside metals each face has its own zero, its vacuum level, so a change of binding energy between faces includes that of their potentials, and spectra wouldn't show it as it stands. Members can differ in their site and coverage, and their own records have the known errors."], "members": [{"member": "Si(100)-(2×1), with one H on each dimer atom", "note": "1s of C in C2HF3O2, bonded to 2 O and C, and to Si of the surface", "r²SCAN": 292.52, "HSE06": 292.62, "PBEsol": 292.48}, {"member": "Si₀.₅Ge₀.₅(100)-(2×1), with one H on each dimer atom", "note": "1s of C in C2H2F3O2, bonded to H, 2 O and C", "r²SCAN": 293.22, "HSE06": 293.32, "PBEsol": 293.07}], "agreement": {"margin": 0.1, "all methods": {"on_each_member's_sign": {"agree": 2, "disagree": 0}, "on_each_pair's_order": {"agree": 1, "disagree": 0}}, "HSE06 against r²SCAN": {"on_each_member's_sign": {"agree": 2, "disagree": 0}, "on_each_pair's_order": {"agree": 1, "disagree": 0}, "mean_difference": 0.1, "mean_absolute_difference_as_percent_of_the_mean_size": 0.0, "mean_absolute_difference_in_changes_between_members_as_percent_of_their_mean_size": 0.0}, "PBEsol against r²SCAN": {"on_each_member's_sign": {"agree": 2, "disagree": 0}, "on_each_pair's_order": {"agree": 1, "disagree": 0}, "mean_difference": -0.095, "mean_absolute_difference_as_percent_of_the_mean_size": 0.0, "mean_absolute_difference_in_changes_between_members_as_percent_of_their_mean_size": 15.7}}}, {"quantity": "shift from free CF3COOH's C bonded to 2 O and C, in eV", "methods_and_checks": ["Plane-wave PAW DFT in VASP 6.6.1, as the difference of total energies with and without a core hole, corrected on a surface for the hole's periodic images. Each functional takes the same structure, which r²SCAN+rVV10 in our DFT code relaxed, mostly from a learned potential's proposal. Each element's binding energies are tied to one measured line, so the functionals' agreement on their size shows little, and it's their changes between members that test them. The runs have a frozen core, and on our test molecules r²SCAN's 2p shifts of Al, Si, P and S were on average 6 to 7% larger than all-electron PySCF's, by up to 0.6 eV, and some metals' were off by as large a share or more. A small shift whose initial- and final-state parts nearly cancel can be off by a larger one. A member with unlike atoms of an element gives the sort that its note names. Unless the quantity names an element, that atom can be of another element from one member to the next, as the one that binds comes first. Outside metals each face has its own zero, its vacuum level, so a change of binding energy between faces includes that of their potentials, and spectra wouldn't show it as it stands. Members can differ in their site and coverage, and their own records have the known errors."], "members": [{"member": "Si(100)-(2×1), with one H on each dimer atom", "note": "1s of C in C2HF3O2, bonded to 2 O and C, and to Si of the surface; counted from free CF3COOH's C bonded to 2 O and C", "r²SCAN": -3.88, "HSE06": -4.03, "PBEsol": -3.76}, {"member": "Si₀.₅Ge₀.₅(100)-(2×1), with one H on each dimer atom", "note": "1s of C in C2H2F3O2, bonded to H, 2 O and C; counted from free CF3COOH's C bonded to 2 O and C", "r²SCAN": -3.18, "HSE06": -3.33, "PBEsol": -3.17}], "agreement": {"margin": 0.1, "all methods": {"on_each_member's_sign": {"agree": 2, "disagree": 0}, "on_each_pair's_order": {"agree": 1, "disagree": 0}}, "HSE06 against r²SCAN": {"on_each_member's_sign": {"agree": 2, "disagree": 0}, "on_each_pair's_order": {"agree": 1, "disagree": 0}, "mean_difference": -0.15, "mean_absolute_difference_as_percent_of_the_mean_size": 4.2, "mean_absolute_difference_in_changes_between_members_as_percent_of_their_mean_size": 0.0}, "PBEsol against r²SCAN": {"on_each_member's_sign": {"agree": 2, "disagree": 0}, "on_each_pair's_order": {"agree": 1, "disagree": 0}, "mean_difference": 0.065, "mean_absolute_difference_as_percent_of_the_mean_size": 1.8, "mean_absolute_difference_in_changes_between_members_as_percent_of_their_mean_size": 15.7}}}, {"quantity": "F 1s binding energy from the clean face's vacuum level, in eV", "methods_and_checks": ["Plane-wave PAW DFT in VASP 6.6.1, as the difference of total energies with and without a core hole, corrected on a surface for the hole's periodic images. Each functional takes the same structure, which r²SCAN+rVV10 in our DFT code relaxed, mostly from a learned potential's proposal. Each element's binding energies are tied to one measured line, so the functionals' agreement on their size shows little, and it's their changes between members that test them. The runs have a frozen core, and on our test molecules r²SCAN's 2p shifts of Al, Si, P and S were on average 6 to 7% larger than all-electron PySCF's, by up to 0.6 eV, and some metals' were off by as large a share or more. A small shift whose initial- and final-state parts nearly cancel can be off by a larger one. A member with unlike atoms of an element gives the sort that its note names. Unless the quantity names an element, that atom can be of another element from one member to the next, as the one that binds comes first. Outside metals each face has its own zero, its vacuum level, so a change of binding energy between faces includes that of their potentials, and spectra wouldn't show it as it stands. Members can differ in their site and coverage, and their own records have the known errors."], "members": [{"member": "Si(100)-(2×1), with one H on each dimer atom", "note": "1s of F in C2HF3O2, bonded to C", "r²SCAN": 692.72, "HSE06": 692.7, "PBEsol": 692.67}, {"member": "Si₀.₅Ge₀.₅(100)-(2×1), with one H on each dimer atom", "note": "1s of F in C2H2F3O2, bonded to C", "r²SCAN": 692.96, "HSE06": 692.96, "PBEsol": 692.91}], "agreement": {"margin": 0.1, "all methods": {"on_each_member's_sign": {"agree": 2, "disagree": 0}, "on_each_pair's_order": {"agree": 1, "disagree": 0}}, "HSE06 against r²SCAN": {"on_each_member's_sign": {"agree": 2, "disagree": 0}, "on_each_pair's_order": {"agree": 1, "disagree": 0}, "mean_difference": -0.01, "mean_absolute_difference_as_percent_of_the_mean_size": 0.0, "mean_absolute_difference_in_changes_between_members_as_percent_of_their_mean_size": 8.3}, "PBEsol against r²SCAN": {"on_each_member's_sign": {"agree": 2, "disagree": 0}, "on_each_pair's_order": {"agree": 1, "disagree": 0}, "mean_difference": -0.05, "mean_absolute_difference_as_percent_of_the_mean_size": 0.0, "mean_absolute_difference_in_changes_between_members_as_percent_of_their_mean_size": 0.0}}}, {"quantity": "shift from free CF3COOH's F bonded to C, in eV", "methods_and_checks": ["Plane-wave PAW DFT in VASP 6.6.1, as the difference of total energies with and without a core hole, corrected on a surface for the hole's periodic images. Each functional takes the same structure, which r²SCAN+rVV10 in our DFT code relaxed, mostly from a learned potential's proposal. Each element's binding energies are tied to one measured line, so the functionals' agreement on their size shows little, and it's their changes between members that test them. The runs have a frozen core, and on our test molecules r²SCAN's 2p shifts of Al, Si, P and S were on average 6 to 7% larger than all-electron PySCF's, by up to 0.6 eV, and some metals' were off by as large a share or more. A small shift whose initial- and final-state parts nearly cancel can be off by a larger one. A member with unlike atoms of an element gives the sort that its note names. Unless the quantity names an element, that atom can be of another element from one member to the next, as the one that binds comes first. Outside metals each face has its own zero, its vacuum level, so a change of binding energy between faces includes that of their potentials, and spectra wouldn't show it as it stands. Members can differ in their site and coverage, and their own records have the known errors."], "members": [{"member": "Si(100)-(2×1), with one H on each dimer atom", "note": "1s of F in C2HF3O2, bonded to C; counted from free CF3COOH's F bonded to C", "r²SCAN": -1.86, "HSE06": -1.92, "PBEsol": -1.86}, {"member": "Si₀.₅Ge₀.₅(100)-(2×1), with one H on each dimer atom", "note": "1s of F in C2H2F3O2, bonded to C; counted from free CF3COOH's F bonded to C", "r²SCAN": -1.62, "HSE06": -1.66, "PBEsol": -1.63}], "agreement": {"margin": 0.1, "all methods": {"on_each_member's_sign": {"agree": 2, "disagree": 0}, "on_each_pair's_order": {"agree": 1, "disagree": 0}}, "HSE06 against r²SCAN": {"on_each_member's_sign": {"agree": 2, "disagree": 0}, "on_each_pair's_order": {"agree": 1, "disagree": 0}, "mean_difference": -0.05, "mean_absolute_difference_as_percent_of_the_mean_size": 2.9, "mean_absolute_difference_in_changes_between_members_as_percent_of_their_mean_size": 8.3}, "PBEsol against r²SCAN": {"on_each_member's_sign": {"agree": 2, "disagree": 0}, "on_each_pair's_order": {"agree": 1, "disagree": 0}, "mean_difference": -0.005, "mean_absolute_difference_as_percent_of_the_mean_size": 0.3, "mean_absolute_difference_in_changes_between_members_as_percent_of_their_mean_size": 4.2}}}, {"quantity": "shift from free CF3COOH's O bonded to H and C, in eV", "methods_and_checks": ["Plane-wave PAW DFT in VASP 6.6.1, as the difference of total energies with and without a core hole, corrected on a surface for the hole's periodic images. Each functional takes the same structure, which r²SCAN+rVV10 in our DFT code relaxed, mostly from a learned potential's proposal. Each element's binding energies are tied to one measured line, so the functionals' agreement on their size shows little, and it's their changes between members that test them. The runs have a frozen core, and on our test molecules r²SCAN's 2p shifts of Al, Si, P and S were on average 6 to 7% larger than all-electron PySCF's, by up to 0.6 eV, and some metals' were off by as large a share or more. A small shift whose initial- and final-state parts nearly cancel can be off by a larger one. A member with unlike atoms of an element gives the sort that its note names. Unless the quantity names an element, that atom can be of another element from one member to the next, as the one that binds comes first. Outside metals each face has its own zero, its vacuum level, so a change of binding energy between faces includes that of their potentials, and spectra wouldn't show it as it stands. Members can differ in their site and coverage, and their own records have the known errors."], "members": [{"member": "Si(100)-(2×1), with one H on each dimer atom", "note": "1s of O in C2HF3O2, bonded to H and C; counted from free CF3COOH's O bonded to H and C", "r²SCAN": -3.36, "HSE06": -3.4, "PBEsol": -3.35}, {"member": "Si₀.₅Ge₀.₅(100)-(2×1), with one H on each dimer atom", "note": "1s of O in C2H2F3O2, bonded to H and C; counted from free CF3COOH's O bonded to H and C", "r²SCAN": -3.33, "HSE06": -3.36, "PBEsol": -3.36}], "agreement": {"margin": 0.1, "all methods": {"on_each_member's_sign": {"agree": 2, "disagree": 0}, "on_each_pair's_order": {"agree": 0, "disagree": 0, "too_close_to_tell": 1}}, "HSE06 against r²SCAN": {"on_each_member's_sign": {"agree": 2, "disagree": 0}, "on_each_pair's_order": {"agree": 0, "disagree": 0, "too_close_to_tell": 1}, "mean_difference": -0.035, "mean_absolute_difference_as_percent_of_the_mean_size": 1.0, "mean_absolute_difference_in_changes_between_members_as_percent_of_their_mean_size": null}, "PBEsol against r²SCAN": {"on_each_member's_sign": {"agree": 2, "disagree": 0}, "on_each_pair's_order": {"agree": 0, "disagree": 0, "too_close_to_tell": 1}, "mean_difference": -0.01, "mean_absolute_difference_as_percent_of_the_mean_size": 0.6, "mean_absolute_difference_in_changes_between_members_as_percent_of_their_mean_size": null}}}, {"quantity": "shift from free CF3COOH's C bonded to 3 F and C, in eV", "methods_and_checks": ["Plane-wave PAW DFT in VASP 6.6.1, as the difference of total energies with and without a core hole, corrected on a surface for the hole's periodic images. Each functional takes the same structure, which r²SCAN+rVV10 in our DFT code relaxed, mostly from a learned potential's proposal. Each element's binding energies are tied to one measured line, so the functionals' agreement on their size shows little, and it's their changes between members that test them. The runs have a frozen core, and on our test molecules r²SCAN's 2p shifts of Al, Si, P and S were on average 6 to 7% larger than all-electron PySCF's, by up to 0.6 eV, and some metals' were off by as large a share or more. A small shift whose initial- and final-state parts nearly cancel can be off by a larger one. A member with unlike atoms of an element gives the sort that its note names. Unless the quantity names an element, that atom can be of another element from one member to the next, as the one that binds comes first. Outside metals each face has its own zero, its vacuum level, so a change of binding energy between faces includes that of their potentials, and spectra wouldn't show it as it stands. Members can differ in their site and coverage, and their own records have the known errors."], "members": [{"member": "Si(100)-(2×1), with one H on each dimer atom", "note": "1s of C in C2HF3O2, bonded to 3 F and C; counted from free CF3COOH's C bonded to 3 F and C; its own record has a doubt. Its energy was slow to settle, probably as electrons drifted into a level that the hole pulls down, so every functional's value may include some or all of that transfer.", "r²SCAN": -2.35, "HSE06": -2.38, "PBEsol": -2.32}, {"member": "Si₀.₅Ge₀.₅(100)-(2×1), with one H on each dimer atom", "note": "1s of C in C2H2F3O2, bonded to 3 F and C; counted from free CF3COOH's C bonded to 3 F and C", "r²SCAN": -2.08, "HSE06": -2.12, "PBEsol": -2.07}], "agreement": {"margin": 0.1, "all methods": {"on_each_member's_sign": {"agree": 2, "disagree": 0}, "on_each_pair's_order": {"agree": 1, "disagree": 0}}, "HSE06 against r²SCAN": {"on_each_member's_sign": {"agree": 2, "disagree": 0}, "on_each_pair's_order": {"agree": 1, "disagree": 0}, "mean_difference": -0.035, "mean_absolute_difference_as_percent_of_the_mean_size": 1.6, "mean_absolute_difference_in_changes_between_members_as_percent_of_their_mean_size": 3.7}, "PBEsol against r²SCAN": {"on_each_member's_sign": {"agree": 2, "disagree": 0}, "on_each_pair's_order": {"agree": 1, "disagree": 0}, "mean_difference": 0.02, "mean_absolute_difference_as_percent_of_the_mean_size": 0.9, "mean_absolute_difference_in_changes_between_members_as_percent_of_their_mean_size": 7.4}}}, {"quantity": "shift from the substrate's own line, of a surface atom that the species has changed, in eV", "methods_and_checks": ["Plane-wave PAW DFT in VASP 6.6.1, as the difference of total energies with and without a core hole, corrected on a surface for the hole's periodic images. Each functional takes the same structure, which r²SCAN+rVV10 in our DFT code relaxed, mostly from a learned potential's proposal. Each element's binding energies are tied to one measured line, so the functionals' agreement on their size shows little, and it's their changes between members that test them. The runs have a frozen core, and on our test molecules r²SCAN's 2p shifts of Al, Si, P and S were on average 6 to 7% larger than all-electron PySCF's, by up to 0.6 eV, and some metals' were off by as large a share or more. A small shift whose initial- and final-state parts nearly cancel can be off by a larger one. A member with unlike atoms of an element gives the sort that its note names. Unless the quantity names an element, that atom can be of another element from one member to the next, as the one that binds comes first. Outside metals each face has its own zero, its vacuum level, so a change of binding energy between faces includes that of their potentials, and spectra wouldn't show it as it stands. Members can differ in their site and coverage, and their own records have the known errors."], "members": [{"member": "Si(100)-(2×1), with one H on each dimer atom", "note": "2p3/2 of surface Si bonded to H and 2 Si, and to O of the species", "r²SCAN": 1.25, "HSE06": 1.24, "PBEsol": 1.1}, {"member": "Si₀.₅Ge₀.₅(100)-(2×1), with one H on each dimer atom", "note": "2p3/2 of surface Si bonded to Si and 2 Ge, and to O of the species", "r²SCAN": 0.92, "HSE06": 0.93, "PBEsol": 0.82}], "agreement": {"margin": 0.1, "all methods": {"on_each_member's_sign": {"agree": 2, "disagree": 0}, "on_each_pair's_order": {"agree": 1, "disagree": 0}}, "HSE06 against r²SCAN": {"on_each_member's_sign": {"agree": 2, "disagree": 0}, "on_each_pair's_order": {"agree": 1, "disagree": 0}, "mean_difference": 0.0, "mean_absolute_difference_as_percent_of_the_mean_size": 0.9, "mean_absolute_difference_in_changes_between_members_as_percent_of_their_mean_size": 6.1}, "PBEsol against r²SCAN": {"on_each_member's_sign": {"agree": 2, "disagree": 0}, "on_each_pair's_order": {"agree": 1, "disagree": 0}, "mean_difference": -0.125, "mean_absolute_difference_as_percent_of_the_mean_size": 11.5, "mean_absolute_difference_in_changes_between_members_as_percent_of_their_mean_size": 15.2}}}]}